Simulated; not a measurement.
{"formula": "Ru2NbSn", "space_group": "I4/mmm", "property": "optical response and colour of a metal", "method": {"name": "r²SCAN", "program": "dft", "known_error": "In our tests on 21 metals, its reflectance near 633 nm missed the measured one by 4 percentage points in the median, but by 19 to 28 in copper, TiN and AuAl₂, and in an earlier test by 38 in VN."}, "notes": ["The spectrum is that of independent particles, without local fields or spin–orbit coupling. The free electrons' damping isn't calculated, but taken as 0.1 eV. The transitions between bands are smeared by 0.1 eV, and their lifetimes, which would smooth peaks and dips, are left out.", "A reflectance is a flat surface's at normal incidence, and the colour is that of its mirror reflection in daylight. They and ε are means over polarisations. The film is free-standing and has that mean ε, and the sunlight is AM1.5G. The sphere is far smaller than the wavelength, and a value for a range is a mean over photon energy.", "The lowest plasmon is taken as the first energy at which ε₁ rises through zero with an ε₂ under 2, or under 5 if that zero is sharp. The strongest peak of energy loss can lie far higher. Over 8 eV ε₁ often grazes zero, so the plasmon can be many eV wide, and another zero could have counted. Its energy hasn't been tested against measurement."], "structure": {"cell": {"a": 4.299, "c": 6.94}, "sites": [["Ru", "4d", 0, 0.5, 0.25], ["Nb", "2a", 0, 0, 0], ["Sn", "2b", 0, 0, 0.5]], "relaxed_in": "r²SCAN", "starting_structure": "a calculated one from the Open Quantum Materials Database"}, "values": {"unscreened_plasma_energy_of_free_electrons_eV": 4.01, "least_unscreened_plasma_energy_over_polarisations_eV": 2.1, "polarisation_of_plasmon_and_onset": "along c", "lowest_plasmon_eV": 20.83, "interband_onset_eV": null, "reflectance_percent": {"450 nm": 61, "550 nm": 57, "633 nm": 53, "650 nm": 53}, "permittivity_at_633_nm": {"ε1": 28, "ε2": 23}, "interband_ε2": {"0.5 eV": 4.9, "0.75 eV": 6.2, "1 eV": 9.8, "1.25 eV": 11, "1.5 eV": 19, "2 eV": 25, "3 eV": 34, "5 eV": 11}, "colour_CIELAB": {"L*": 80, "a*": -1, "b*": -4, "C*": 4}, "sunlight_absorbed_by_an_opaque_piece_percent": 45, "daylight_through_a_10_nm_film_percent": 11, "width_of_hyperbolic_range_eV": 0.49, "absorption_of_a_small_sphere_in_water_um2_per_um3": {"400 to 700 nm": 5.6, "700 to 1350 nm": 3.2}, "mean_interband_ε2_from_800_to_2500_nm": 9.9}, "ground_state": {"method": "r²SCAN", "program": "dft", "energy_above_hull_meV_per_atom": 21, "magnetic_order": "none"}, "notes_on_the_results": {"notes": ["The free electrons' plasma energy is 4.01 eV (2.1 across c and 6.3 along c). The plasmon is given for light polarised along c, where the crystal conducts best. That polarisation's ε₁ first rises through zero at 1.28 eV, but with an ε₂ of 11 that is too damped to count as a plasmon. The lowest zero that is sharp, or has little loss, is the plasmon at 20.83 eV.", "Up to 8 eV, the mean ε₂ of the transitions between bands has local peaks of 40 at 2.6 eV and 6.8 at 7.0 eV. For light polarised along c, the ε₂ of the transitions between bands is already over 1 at 0.3 eV, the lowest energy that is looked at, so no onset is given. A clear window, in which it stays under 1 just above the plasmon, is looked for only where the plasmon lies under 5 eV.", "At 633 nm, depending on the polarisation, it reflects 55% across c and 49% along c, a contrast of 6 points.", "Between 0.5 and 5 eV, a small sphere of it in water absorbs with its most prominent peak at 1.28 eV, where its cross-section for each volume is 4.4 μm² per μm³ and ε is 0.15 + 11i for the polarisation that absorbs most. By 5 eV that cross-section has risen further, to 47. The sphere's plasmon needs ε₁ near −3.5 and a small ε₂.", "From 0.43 eV to 0.92 eV the crystal is hyperbolic: ε₁ is negative for one polarisation and positive for another, and in both larger in size than ε₂. The loss matters least at 0.67 eV, where ε is 24 + 7.7i across c and −56 + 18i along c. Its lower end is set by the positive ε₁, and just beyond it ε is 10 + 11i across c. Its upper end is set by the negative ε₁, and just beyond it ε is −14 + 15i along c."]}, "run_times": {"this_property": ["r²SCAN single point with independent-particle optics (4 atoms, 10×10×10 k-mesh, 66 bands, k·p interpolation between the k-points): 37 s on 4 vCPUs (AMD EPYC)."]}}